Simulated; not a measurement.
{"formula": "SrBe2Si2O7", "space_group": "Pmn2_1", "property": "relaxed structure and formation energy", "method": {"name": "r²SCAN", "program": "dft", "known_error": "On oxides and halides in our tests, it missed measured formation enthalpies by 0.07 eV per atom and volumes by 1% on average. Its competing phases and elements may have used any of our builds. Put on one zero, their energies agreed within 0.13 meV per atom in nine of ten, but about one magnetic run in fifty ended in another state."}, "notes": ["A learned potential took the relaxation's first steps, and DFT finished it. No distortion of lower symmetry was looked for, except any that an order of spins or orbitals brings, so the crystal may be unstable against one.", "The hull is built from a list of measured and predicted phases of these elements, in the same method. Most of those were relaxed by a learned potential and then loosely by DFT, which in a few left the potential's cell as it was.", "A label such as O1 counts that element's sites, in the structure's order.", "The formation energy is relative to fcc Sr (ferromagnetic in r²SCAN, unlike the real metal; the moments lower that metal by about 8 meV per Sr atom), hcp Be, diamond Si and O₂ molecules.", "Our list of phases has no other structure of this formula, so none was compared.", "The gap in r²SCAN is typically 20 to 30% too narrow, by our tests."], "values": {"formation_energy_eV_per_atom": -3.127, "energy_above_hull_meV_per_atom": 0, "cohesive_energy_eV_per_atom": 6.35, "band_gap_eV": 6.35, "gap_is_direct": false, "least_direct_gap_eV": 6.7, "density_g_per_cm3": 3.56, "volume_Å3_per_atom": 10.65, "magnetic_order": "none", "dimensions_of_bonding": 3, "is_polar": true, "nearest_neighbours_Å": {"Be–O": 1.6, "Si–O": 1.61, "Sr–O": 2.62}, "neighbours": {"Sr": "11 O at 2.62 to 3.23 Å [4 more O at 3.41 to 3.45 Å]", "Be": "4 O (1 at 1.60, 1 at 1.61 and 2 at 1.66 Å) [BeO₄ tetrahedron, angles 105 to 118°]", "Si": "4 O (2 at 1.61, 1 at 1.63 and 1 at 1.66 Å) [SiO₄ tetrahedron, angles 107 to 114°]", "O1": "2 Si at 1.66 Å (124° apart) and 1 Sr at 2.62 Å", "O2": "1 Be at 1.60 Å, 1 Si at 1.61 Å and 2 Sr at 2.77 and 3.09 Å", "O3": "1 Si at 1.61 Å, 1 Be at 1.61 Å and 2 Sr at 2.62 and 3.15 Å", "O4": "1 Si at 1.63 Å, 2 Be at 1.66 Å and 1 Sr at 3.23 Å"}, "shortest_distances_of_other_pairs_Å": {"Be–Si": 2.76, "Be–Be": 2.82, "Si–Si": 2.93, "Sr–Be": 3.35, "Sr–Si": 3.58}, "lowest_mixture_of_other_formulas": [{"formula": "Be2SiO4", "space_group": "R-3", "share_of_atoms": 0.583, "formation_energy_eV_per_atom": -3.012, "structure_is_from": "the Materials Project"}, {"formula": "SrSiO3", "space_group": "C2/c", "share_of_atoms": 0.417, "formation_energy_eV_per_atom": -3.271, "structure_is_from": "the Materials Project"}], "energy_above_that_mixture_meV_per_atom": -8}, "structure": {"cell": {"a": 11.512, "b": 4.827, "c": 4.6}, "sites": [["Sr", "2a", 0, 0.1864, 0], ["Be", "4b", 0.2497, 0.8314, 0.0086], ["Si", "4b", 0.1273, 0.6718, 0.4956], ["O", "2a", 0, 0.788, 0.6118], ["O", "4b", 0.1309, 0.7257, 0.1503], ["O", "4b", 0.1345, 0.3469, 0.5725], ["O", "4b", 0.2272, 0.8589, 0.6537]], "relaxed_in": "r²SCAN", "before_relaxation": {"source": "a guess, made by putting other elements into another crystal's structure, and relaxing or resizing it with learned potentials", "space_group": "Pmn2_1", "cell": {"a": 11.533, "b": 4.82, "c": 4.596}, "sites": [["Sr", "2a", 0, 0.1844, 0], ["Be", "4b", 0.2497, 0.8318, 0.008], ["Si", "4b", 0.1272, 0.6709, 0.4952], ["O", "2a", 0, 0.7869, 0.611], ["O", "4b", 0.131, 0.7252, 0.1496], ["O", "4b", 0.1343, 0.3454, 0.5716], ["O", "4b", 0.2271, 0.858, 0.6528]]}}, "notes_on_the_results": {"notes": ["Through its 11 O, Sr shares edges with 4 Sr, 4 Be and 2 Si, and corners with 4 Be and 8 Si. Through its 4 O, Be shares edges with 2 Sr, and corners with 2 Sr, 2 Be (Be–O–Be 116°) and 4 Si. Through its 4 O, Si shares an edge with 1 Sr, and corners with 4 Sr, 4 Be and 1 Si (Si–O–Si 124°).", "The relaxed crystal is itself among the listed phases, one built by analogy with a form of BaBe₂Si₂O₇.", "No moments survive from a start with parallel spins.", "The band gap is indirect, from the zone-boundary point k = (0.5, 0.5, 0.5) to Γ. The least direct gap lies at Γ. Here k is in the reciprocal axes of the conventional cell."]}, "run_times": {"relaxation_and_ground_state": ["The learned potential PET-MAD, first guess at the structure, which DFT may not use (24 atoms): 16 s on 4 vCPUs (AMD EPYC).", "r²SCAN single point (24 atoms, 40 k-points, spin-polarised): 30 s on 4 vCPUs (Intel Xeon).", "r²SCAN single point (24 atoms, 168 k-points): 17 s on 16 vCPUs (Intel Xeon).", "r²SCAN relaxation (24 atoms, 40 k-points, 5 steps): 6 s on 16 vCPUs (AMD EPYC).", "r²SCAN single point with band energies (24 atoms, 40 k-points, bands at 79 k-points): 22 s on 16 vCPUs (Intel Xeon).", "r²SCAN single point with band energies (24 atoms, 40 k-points, bands at 8 k-points): 25 s on 4 vCPUs (Intel Xeon).", "Together these used 17 vCPU-minutes."]}}